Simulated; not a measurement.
{"formula": "Gd3Ga5O12", "space_group": "Ia-3d", "property": "the band gap in LAK, TASK, mTASK or HLE17, semilocal stand-ins for a hybrid", "method": {"name": "a meta-GGA made for gaps, starting from the crystal as relaxed in r²SCAN", "program": "VASP 6.6.1", "settings": {"functional": "TASK"}, "run_in": "TASK", "in_general": "Each meta-GGA is self-consistent on the ground state's structure and magnetic order, without spin–orbit coupling. Against measured gaps, our mean signed errors for s–p semiconductors and for insulators over 4.5 eV were: TASK +0.1 and −0.5 eV, mTASK +0.4 and +0.5, LAK −0.2 and −2.4, HLE17 −0.3 and −1.7, and r²SCAN −0.6 and −2.5. All were low for oxides with empty d shells, and TASK averaged −0.7 in oxides and fluorides. VASP gives the levels, and our own scripts find the band edges. Any check in GPAW calls Libxc through a wrapper of our own for LAK and HLE17, and makes some of its PAW files afresh.", "caveats": ["In an insulator, potentials of this kind put the f levels of Gd too near the Fermi level. So a real gap that involves them usually comes out too small, and is often missing where the shell holds electrons."]}, "notes": ["In an insulator, potentials of this kind put the f levels of Gd too near the Fermi level. So a real gap that involves them usually comes out too small, and is often missing where the shell holds electrons."], "structure": {"cell": {"a": 12.376}, "sites": [["Gd", "24c", 0.125, 0, 0.25], ["Ga", "16a", 0, 0, 0], ["Ga", "24d", 0.375, 0, 0.25], ["O", "96h", 0.0287, 0.0539, 0.6493]], "relaxed_in": "r²SCAN", "starting_structure": "a measured one from the Crystallography Open Database"}, "values": {"band_gap_in_TASK_in_eV": 5.17, "excess_of_the_least_direct_gap_over_the_band_gap_in_TASK_in_eV": 0}, "notes_on_the_results": {"notes": ["Band gap in TASK, by VASP, on the structure and in the magnetic order that r²SCAN gave: 5.17 eV, direct, at Γ.", "Band gap in r²SCAN itself, by our DFT code in the ground state: 4.05 eV, direct, at Γ.", "Moments within atomic spheres in TASK: Gd 6.93 μB (r²SCAN has 6.88)."]}, "run_times": {"this_calculation": ["VASP, TASK ground state and band-edge search, including its r²SCAN start (80 atoms, 3×3×3 k-mesh, spin-polarised): 2.6 h on 60 vCPUs (Intel Xeon)."]}}